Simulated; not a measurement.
{"formula": "Lu2Ge2O7", "space_group": "Fd-3m", "property": "electronic permittivity and Born charges", "method": {"name": "HSE06 perturbation theory, with the ions held, on the structure from r²SCAN", "program": "dft", "known_error": "In our tests of HSE06 on 19 crystals without moments, the electronic permittivity was typically 2% from the measured one, and at worst 35% too low."}, "notes": ["The indices and the reflectance, at normal incidence, hold well below the gap and above the vibrations, and the polarisability is by Clausius and Mossotti's relation.", "Tensors have x along a and y in the plane of a and b, and a Born tensor is that of the atom at its site's listed position, with a row for each direction of the field. An element's sites are numbered in the structure's order.", "The structure's stability wasn't tested in HSE06.", "The remaining notes are on the crystal's structure and ground state.", "The gap in r²SCAN is typically 20 to 30% too narrow, by our tests."], "values": {"electronic_permittivity": 3.88, "refractive_index": 1.97, "principal_refractive_indices": [1.971, 1.971, 1.971], "birefringence": 0.0, "reflectance_below_the_gap": 0.107, "electronic_polarisability_Å3_per_formula_unit": 13.8, "electronic_permittivity_tensor": [[3.88, 0, 0], [0, 3.88, 0], [0, 0, 3.88]], "born_charges_e": [{"site": "Lu", "mean": 3.82, "tensor": [[3.82, 0.08, 0.08], [0.08, 3.82, 0.08], [0.08, 0.08, 3.82]]}, {"site": "Ge", "mean": 4.22, "tensor": [[4.22, -0.17, -0.17], [-0.17, 4.22, -0.17], [-0.17, -0.17, 4.22]]}, {"site": "O1", "mean": -2.56}, {"site": "O2", "mean": -2.25, "tensor": [[-2.13, 0, 0], [0, -2.31, -0.38], [0, -0.38, -2.31]]}]}, "structure": {"origin_choice": 2, "cell": {"a": 9.815}, "sites": [["Lu", "16c", 0, 0, 0], ["Ge", "16d", 0.5, 0.5, 0.5], ["O", "8a", 0.125, 0.125, 0.125], ["O", "48f", 0.4218, 0.125, 0.125]], "relaxed_in": "r²SCAN", "starting_structure": "a guess, made by putting other elements into another crystal's structure, and relaxing or resizing it with learned potentials"}, "ground_state": {"method": "r²SCAN", "program": "dft", "energy_above_hull_meV_per_atom": 0, "magnetic_order": "none"}, "run_times": {"this_property": ["HSE06 single point (22 atoms, 16 k-points): 14 s on 16 vCPUs (AMD EPYC).", "HSE06 DFPT permittivity and Born charges with their ground state (22 atoms, 16 k-points): 2.0 min on 16 vCPUs (AMD EPYC).", "Together these used 36 vCPU-minutes."]}}